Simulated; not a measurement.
{"formula": "Er2Pd2In", "space_group": "P4/mbm", "property": "orbital make-up of the electronic states", "method": {"name": "r²SCAN, with Löwdin's projections of the states", "program": "our DFT code", "known_error": "In our tests on 61 crystals, our DFT code and VASP agreed within 0.05 eV on a centre and 1 point on a share nine times in ten, but another choice of orbitals often changes a share by 10 to 60% of itself, and typically moves a centre by 0.1 eV, or by 0.3 for an early metal's d and 0.7 for a metal's p."}, "notes": ["Our DFT code projects the states on free atoms' orbitals, made orthogonal by Löwdin's method, and our own script averages over energy, so counts and shares are approximate.", "A shell's centre is the mean energy of the middle 80% of its filled states, over all its element's atoms, and its marks are the means around their 10% and 90% points. Its count includes its share of the bonds, so a formally empty shell has one too.", "Energies are from the Fermi level, and states are counted down to −12 eV, or −17 for Er 5d, In 5s and In 5p. A shell may have gaps between its marks, so its centre is a mean and needn't be a level. Weight in a distant band can pull a mark far out, and the centre too.", "Densities of states are of both spins, and are converged to about 5%, except beside narrow peaks and in dips. Those at the Fermi level are averaged over about 0.1 eV, so beside a steep edge they take in its tail.", "The rest of the states lies in shells that aren't named, such as most elements' outer s, or in no orbital, as between the atoms. Most metals' empty p shells aren't projected on, so their neighbours' counts and shares take in part of that weight.", "The d shell of Er is wide enough to take in part of the neighbours' states, so its weight in the filled states and at the Fermi level can be too high.", "These states are calculated without spin–orbit coupling, which would split In 5p.", "The remaining notes are on the crystal's structure and ground state.", "Er is calculated as trivalent, with its 4f electrons held in the core, so their moment and levels are left out. Its PAW file is pslibrary's, regenerated with an added f projector that was set by agreement with VASP."], "caution": "The crystal's structure or ground state is in some doubt; see the notes after the results.", "values": {"filled_shells": {"Er 5d": {"electrons_per_atom": 2.0, "centre_eV": -2.54, "lower_mark_eV": -5.0, "upper_mark_eV": -0.3}, "Pd 4d": {"electrons_per_atom": 9.3, "centre_eV": -3.5, "lower_mark_eV": -4.4, "upper_mark_eV": -2.4}, "In 5s": {"electrons_per_atom": 1.2, "centre_eV": -5.71, "lower_mark_eV": -7.3, "upper_mark_eV": -1.9}, "In 5p": {"electrons_per_atom": 2.3, "centre_eV": -2.29, "lower_mark_eV": -5.0, "upper_mark_eV": -0.3}}, "states_at_the_fermi_level_per_eV_per_atom": 0.46, "mean_states_per_eV_per_atom_in_ranges_from_the_fermi_level": {"−1.5 to 0 eV": 0.47, "−0.3 to 0 eV": 0.55, "0 to 0.3 eV": 0.47, "0 to 1.5 eV": 0.5}, "shares_at_the_fermi_level_percent": {"Er 5d": 48, "In 5p": 24, "Pd 4d": 10, "In 5s": 2, "the rest": 17}, "states_at_the_fermi_level_per_eV_per_atom_of_its_element": {"Er 5d": 0.55, "Pd 4d": 0.11, "In 5s": 0.035, "In 5p": 0.55}}, "structure": {"cell": {"a": 7.67, "c": 3.606}, "sites": [["Er", "4g", 0.1731, 0.6731, 0], ["Pd", "4h", 0.372, 0.872, 0.5], ["In", "2b", 0, 0, 0.5]], "relaxed_in": "r²SCAN", "starting_structure": "a calculated one from the Materials Project"}, "ground_state": {"method": "r²SCAN", "program": "our DFT code", "energy_above_hull_meV_per_atom": 0, "magnetic_order_without_4f_moments": "none"}, "notes_on_the_results": {"notes": ["Within 1.5 eV of the Fermi level the density of states, per eV and atom and averaged over about 0.1 eV, is highest (0.66) at +0.40 eV. Within 1.5 eV of the Fermi level it is lowest (0.36) at +1.10 eV.", "The remaining notes are on the crystal's structure and ground state.", "Learned potentials relaxed some other structures of this formula and put them higher, and DFT didn't calculate them, so one may still be lower."]}, "run_times": {"this_property": ["Our DFT code, r²SCAN single point with density of states (10 atoms, 250 k-points, 1,458-point k-mesh for the density of states): 26 s on 16 vCPUs (AMD EPYC)."]}}